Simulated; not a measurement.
{"property": "hyperfine couplings of a paramagnetic defect, as ESR and ENDOR would see them", "host": "diamond", "formula": "C", "defect": "B on a site of C next to Sn on a site of C", "symbol": "B_C–Sn_C", "charge": 0, "spin_S": "1/2", "method": "Every coupling is calculated by DFT, and not measured, in the plane-wave PAW program VASP 6.6.1 (a patched build), with the tensors as in Szász, Hornos, Marsman and Gali (Phys. Rev. B 88, 075202). Each is under its method's name: the screened hybrid HSE06; DD-PBE0, an unscreened hybrid with a share of 1/ε∞ = 0.173 of exact exchange (with ε∞ from r²SCAN in our DFT code); the meta-GGA r²SCAN; or the GGA PBEsol. With less exact exchange a trapped carrier tends to spread further. The cell has 216 sites, on r²SCAN's lattice from our DFT code, with the Γ point alone, a cutoff of 400 eV and the PAW files B, C and Sn_d_GW. The starting structure and the spin came from an earlier search over sites, shapes and spins, in r²SCAN and HSE06 in our DFT code. HSE06 relaxed it at that spin, aiming at forces under 0.05 eV/Å. Each method was then made self-consistent at that one structure and spin, from HSE06's orbitals. The contact term includes VASP's perturbative term for the core's polarisation at B and C, which VASP finds with a GGA's potential in every method. It leaves out the frozen core's polarisation at Sn. The calculation is scalar-relativistic, with no spin–orbit coupling, and so has no g shift and no orbital term. It has no vibrations either. Nuclear spins, moments and abundances are from EasySpin's table, after Stone (IAEA INDC(NDS)-0658 and 0650).", "lab_check": "For nuclei other than transition-metal guests' own, the method passed its check against 73 measured couplings of 45 centres: HSE06's median error in a coupling's size was 7%, with 65 within 30%. DD-PBE0's was 7%, r²SCAN's 10% and PBEsol's 19%. HSE06's median error in 16 measured quadrupole couplings' sizes was 8%, and 58 of 71 centres had the point group of their source's model. Signs weren't checked, and many of the measured values were read from abstracts or from others' tables. Another 8 measured centres have no finished calculation.", "known_error": "In tests in HSE06 on a few centres, the largest coupling of the atom with the most spin changed by up to 7% in a cell twice as large (5 centres, in SiC, AlN, Si₃N₄ and HfO₂), by up to 3% with a higher cutoff and finer grids (9 centres), and by under 1% when relaxed further (10). In the first two of those tests, weaker couplings changed by up to 11% and 6%. All of those were at the Γ point. For five more centres in smaller cells of InGaZnO₄, In₂O₃ and ZnO, three of them at a mean-value point, the higher cutoff and finer grids changed none by over 4%. In narrower gaps the spin reaches further, and the errors are larger: for Se⁺ in Si, in PBEsol, 512 sites on a mesh changed the nearest Si's coupling by about 20%, and a weaker one by over a factor of two. Each PAW file was tested on a few small radicals or free ions, against all-electron X2C in PySCF in the same functional, with the coupling's operator by our own code. Each isotope below has VASP's error in a for the worst test with s-like spin, and for the worst with pure p or d spin, whose a comes from polarisation alone, where there was such a test. Those errors are percentages of the all-electron HSE06 value, and a positive one lies on the side away from zero. With p or d spin, much of r²SCAN's and PBEsol's difference from HSE06 in a is this error in the core's treatment, so b and the atoms' spins compare the functionals more fairly. The field gradients weren't tested in that way. Quadrupole couplings of B, Zn, Ga, Ge and In may be somewhat off. Searching 61 defects again, with three times the random moves, found a lower state at 7 of their 183 stable charges (4%).", "definitions": "Couplings are for H = S·A·I, with the state's whole spin S, and include the sign of the isotope's magnetic moment. The isotropic part a is the contact term. The axial part b is half of the dipolar principal value of largest size, so an axial tensor has a + 2b along its axis and a − b across it. At g = 2, 28.0 MHz splits a line by 1 mT. Vzz is the electric field gradient's principal value of largest size, and η is |Vxx − Vyy|/|Vzz|. In the methods other than HSE06, b and Vzz are from the principal values whose axes lie nearest to HSE06's. An atom's spin is the net spin, in electrons, of all the space that is nearer to it than to any other atom, so a vacancy's is shared among its neighbours. The parts by angular momentum are those within its PAW sphere, which misses much of a diffuse orbital and can take in some of a neighbour's. Places are in Å from the defect's middle. They and the axes are in the Cartesian frame of the primitive cell below. A small v is a vacancy.", "structure_in_HSE06": {"in_words": "One Sn lies on a 4-fold site of C, with 6 C at 1.89 to 2.56 Å and 1 B at 1.94 Å. One B lies 0.46 Å from a 4-fold site of C, with 3 C at 1.54 Å and 1 Sn at 1.94 Å. Those two atoms are 1.94 Å apart.", "atoms_as_element_x_y_z_spin": ["Sn 0.56 -0.56 -0.56 0.16", "B -0.56 0.56 0.56 0.36", "C -1.25 1.25 -0.64 0.03", "C -1.25 -0.64 1.25 0.03", "C 0.64 1.25 1.25 0.03", "C 1.67 0.50 -1.67 0.03", "C -0.50 -1.67 -1.67 0.03", "C 1.67 -1.67 0.50 0.03"]}, "spin_on_all_atoms_by_element": {"HSE06": {"B": 0.36, "C": 0.48, "Sn": 0.16}, "DD-PBE0": {"B": 0.35, "C": 0.49, "Sn": 0.16}, "r²SCAN": {"B": 0.36, "C": 0.49, "Sn": 0.15}, "PBEsol": {"B": 0.32, "C": 0.54, "Sn": 0.15}}, "isotopes": {"¹¹⁹Sn": {"I": "1/2", "γ/2π_MHz/T": -15.966, "natural_abundance_percent": 8.59, "tests_on_radicals": {"with s-like spin": {"all_electron_a_in_HSE06_MHz": -4108, "VASP's_error_percent": {"HSE06": -2, "r²SCAN": -3, "PBEsol": 4}}, "with pure p spin": {"all_electron_a_in_HSE06_MHz": -1134, "VASP's_error_percent": {"HSE06": -9, "r²SCAN": -22, "PBEsol": 8}}, "VASP's_error_in_b_in_HSE06_percent": 0}}, "¹¹B": {"I": "3/2", "γ/2π_MHz/T": 13.663, "Q_barn": 0.04059, "natural_abundance_percent": 80.1, "tests_on_radicals": {"with s-like spin": {"all_electron_a_in_HSE06_MHz": 375, "VASP's_error_percent": {"HSE06": 1, "r²SCAN": 2, "PBEsol": 4}}, "with pure p spin": {"all_electron_a_in_HSE06_MHz": -22.0, "VASP's_error_percent": {"HSE06": 99, "r²SCAN": -81, "PBEsol": 5}}, "VASP's_error_in_b_in_HSE06_percent": 2}}, "¹³C": {"I": "1/2", "γ/2π_MHz/T": 10.708, "natural_abundance_percent": 1.07, "tests_on_radicals": {"with s-like spin": {"all_electron_a_in_HSE06_MHz": 288, "VASP's_error_percent": {"HSE06": 1, "r²SCAN": 9, "PBEsol": 5}}, "with pure p spin": {"all_electron_a_in_HSE06_MHz": 83.2, "VASP's_error_percent": {"HSE06": 5, "r²SCAN": 40, "PBEsol": 19}}, "VASP's_error_in_b_in_HSE06_percent": 3}}}, "about_the_shells": "No symmetry was imposed on the runs. The approximate point group has those of the crystal's operations that keep the nearby atoms within 0.07 Å (0.2 Å in a flexible network, if its bonds match), and the main spins and their couplings within 15%, in HSE06 or on a mesh if one was run. Spins and tensors are averaged over it, since the supercell and its k-point often have less symmetry than the defect. Where they split like nuclei by more than that, the group found is too low. A shell is the nuclei of one element that lie about as far from the defect's middle and whose principal values match within about 5% of the largest, by symmetry or by chance. Its values are their mean, and its place, neighbours and axis are those of one of them. Only the defect's own atoms, those with the most spin and the most strongly coupled are given, and none that lies nearly as close to the defect's image in the next cell. The values are for one frozen structure, whose spin can be gathered on fewer atoms than ESR finds. A real centre that hops or tunnels between like distortions shows their average, and one on another of the host's sites may differ.", "approximate_point_group": "C3v", "shells": [{"nucleus": "¹¹⁹Sn", "count": 1, "role": "the defect's own", "place_Å": "0.56 -0.56 -0.56", "from_the_nearest_atom_with_the_most_spin_Å": 1.94, "neighbours": "6 C at 1.89 to 2.56 Å and 1 B at 1.94 Å", "spin_on_each_atom": {"HSE06": 0.16, "DD-PBE0": 0.156, "r²SCAN": 0.149, "PBEsol": 0.146}, "spin_in_its_sphere_in_HSE06": {"s": 0.031, "p": 0.23, "d": 0.025, "f": 0.005}, "isotropic_a_MHz": {"HSE06": -1465, "DD-PBE0": -1353, "r²SCAN": -1258, "PBEsol": -1262}, "axial_b_MHz": {"HSE06": -437, "DD-PBE0": -428, "r²SCAN": -417, "PBEsol": -400}, "principal_values_in_HSE06_MHz": [-2339, -1028, -1028], "axis_of_b_in_HSE06": "0.58 -0.58 -0.58"}, {"nucleus": "¹¹B", "count": 1, "role": "the defect's own and the one with the most spin in HSE06", "place_Å": "-0.56 0.56 0.56", "neighbours": "3 C at 1.54 Å and 1 Sn at 1.94 Å", "spin_on_each_atom": {"HSE06": 0.361, "DD-PBE0": 0.354, "r²SCAN": 0.362, "PBEsol": 0.319}, "spin_in_its_sphere_in_HSE06": {"s": 0.025, "p": 0.245}, "isotropic_a_MHz": {"HSE06": 77.9, "DD-PBE0": 76.2, "r²SCAN": 108, "PBEsol": 66.7}, "core's_part_of_a_in_HSE06_MHz": -42.5, "axial_b_MHz": {"HSE06": 30.5, "DD-PBE0": 30.0, "r²SCAN": 31.3, "PBEsol": 27.0}, "principal_values_in_HSE06_MHz": [139, 47.4, 47.4], "axis_of_b_in_HSE06": "-0.58 0.58 0.58", "quadrupole_coupling_eQVzz/h_MHz": {"HSE06": 2.09, "DD-PBE0": 2.05, "r²SCAN": 1.9, "PBEsol": 1.93}, "η_in_HSE06": 0.0}, {"nucleus": "¹³C", "count": 3, "place_Å": "-2.11 0.29 2.11", "from_the_nearest_atom_with_the_most_spin_Å": 2.21, "neighbours": "4 C at 1.52 to 1.55 Å", "spin_on_each_atom": {"HSE06": 0.043, "DD-PBE0": 0.043, "r²SCAN": 0.043, "PBEsol": 0.043}, "spin_in_its_sphere_in_HSE06": {"s": 0.006, "p": 0.024}, "isotropic_a_MHz": {"HSE06": 36.9, "DD-PBE0": 36.0, "r²SCAN": 40.2, "PBEsol": 32.9}, "core's_part_of_a_in_HSE06_MHz": -4.6, "axial_b_MHz": {"HSE06": 5.34, "DD-PBE0": 5.32, "r²SCAN": 5.5, "PBEsol": 5.19}, "principal_values_in_HSE06_MHz": [47.6, 31.6, 31.5], "axis_of_b_in_HSE06": "-0.61 0.50 0.61"}, {"nucleus": "¹³C", "count": 3, "place_Å": "-2.99 -0.60 2.99", "from_the_nearest_atom_with_the_most_spin_Å": 3.62, "neighbours": "4 C at 1.52 to 1.54 Å", "spin_on_each_atom": {"HSE06": 0.016, "DD-PBE0": 0.016, "r²SCAN": 0.017, "PBEsol": 0.016}, "spin_in_its_sphere_in_HSE06": {"s": 0.002, "p": 0.01}, "isotropic_a_MHz": {"HSE06": 14.5, "DD-PBE0": 14.2, "r²SCAN": 16.3, "PBEsol": 13.3}, "core's_part_of_a_in_HSE06_MHz": -1.82, "axial_b_MHz": {"HSE06": 2.21, "DD-PBE0": 2.21, "r²SCAN": 2.37, "PBEsol": 2.18}, "principal_values_in_HSE06_MHz": [18.9, 12.4, 12.2], "axis_of_b_in_HSE06": "-0.63 -0.45 0.63"}, {"nucleus": "¹³C", "count": 3, "place_Å": "-0.50 -1.67 -1.67", "from_the_nearest_atom_with_the_most_spin_Å": 3.16, "neighbours": "3 C at 1.50 to 1.51 Å and 1 Sn at 1.89 Å", "spin_on_each_atom": {"HSE06": 0.029, "DD-PBE0": 0.029, "r²SCAN": 0.029, "PBEsol": 0.03}, "spin_in_its_sphere_in_HSE06": {"s": 0.001, "p": 0.018}, "isotropic_a_MHz": {"HSE06": 5.15, "DD-PBE0": 4.7, "r²SCAN": 6.21, "PBEsol": 3.55}, "core's_part_of_a_in_HSE06_MHz": -3.92, "axial_b_MHz": {"HSE06": 3.92, "DD-PBE0": 3.95, "r²SCAN": 4.2, "PBEsol": 3.94}, "principal_values_in_HSE06_MHz": [13.0, 1.25, 1.21], "axis_of_b_in_HSE06": "0.18 0.69 0.69"}, {"nucleus": "¹³C", "count": 3, "place_Å": "-1.25 1.25 -0.64", "from_the_nearest_atom_with_the_most_spin_Å": 1.54, "neighbours": "1 B at 1.54 Å, 3 C at 1.54 to 1.55 Å and 1 Sn at 2.56 Å", "spin_on_each_atom": {"HSE06": 0.029, "DD-PBE0": 0.03, "r²SCAN": 0.026, "PBEsol": 0.034}, "spin_in_its_sphere_in_HSE06": {"s": -0.001, "p": 0.012}, "isotropic_a_MHz": {"HSE06": -6.55, "DD-PBE0": -6.42, "r²SCAN": -5.78, "PBEsol": -4.99}, "core's_part_of_a_in_HSE06_MHz": -2.95, "axial_b_MHz": {"HSE06": 4.1, "DD-PBE0": 4.16, "r²SCAN": 4.24, "PBEsol": 4.28}, "principal_values_in_HSE06_MHz": [-11.3, -9.95, 1.65], "axis_of_b_in_HSE06": "0.70 -0.70 0.14"}, {"nucleus": "¹³C", "count": 3, "place_Å": "0.57 -2.43 -2.43", "from_the_nearest_atom_with_the_most_spin_Å": 4.37, "neighbours": "4 C at 1.51 to 1.56 Å", "spin_on_each_atom": {"HSE06": 0.011, "DD-PBE0": 0.011, "r²SCAN": 0.012, "PBEsol": 0.013}, "spin_in_its_sphere_in_HSE06": {"s": 0.001, "p": 0.006}, "isotropic_a_MHz": {"HSE06": 3.98, "DD-PBE0": 3.84, "r²SCAN": 4.41, "PBEsol": 3.45}, "core's_part_of_a_in_HSE06_MHz": -1.33, "axial_b_MHz": {"HSE06": 1.56, "DD-PBE0": 1.6, "r²SCAN": 1.71, "PBEsol": 1.73}, "principal_values_in_HSE06_MHz": [7.09, 2.51, 2.33], "axis_of_b_in_HSE06": "-0.46 0.63 0.63"}, {"nucleus": "¹³C", "count": 3, "place_Å": "3.31 -3.31 0.30", "from_the_nearest_atom_with_the_most_spin_Å": 5.47, "neighbours": "4 C at 1.52 to 1.55 Å", "spin_on_each_atom": {"HSE06": 0.005, "DD-PBE0": 0.005, "r²SCAN": 0.006, "PBEsol": 0.006}, "spin_in_its_sphere_in_HSE06": {"s": 0.001, "p": 0.003}, "isotropic_a_MHz": {"HSE06": 4.07, "DD-PBE0": 4.02, "r²SCAN": 4.48, "PBEsol": 3.87}, "core's_part_of_a_in_HSE06_MHz": -0.67, "axial_b_MHz": {"HSE06": 0.82, "DD-PBE0": 0.84, "r²SCAN": 0.91, "PBEsol": 0.91}, "principal_values_in_HSE06_MHz": [5.7, 3.31, 3.19], "axis_of_b_in_HSE06": "0.67 -0.67 0.31"}], "agreement_between_methods": {"about": "Each is against HSE06. The overlap is 1 − Σ|s − s′|/Σ(|s| + |s′|) over all atoms, and is 1 where their spins are the same. The counts and the mean are over the shells above that have a principal value of 5 MHz or more in HSE06, and the mean is of the changes' sizes, in the principal value whose axis lies nearest to that of HSE06's largest.", "DD-PBE0": {"overlap_of_the_atoms'_spins": 0.99, "shells_with_the_same_sign_of_a": "8 of 8", "same_strongest_shell": true, "mean_change_in_the_largest_principal_value_percent": 2}, "r²SCAN": {"overlap_of_the_atoms'_spins": 0.98, "shells_with_the_same_sign_of_a": "8 of 8", "same_strongest_shell": true, "mean_change_in_the_largest_principal_value_percent": 12}, "PBEsol": {"overlap_of_the_atoms'_spins": 0.94, "shells_with_the_same_sign_of_a": "8 of 8", "same_strongest_shell": true, "mean_change_in_the_largest_principal_value_percent": 8}}, "host_crystal": {"space_group": "Fd-3m", "primitive_cell_Å": ["0.0000 1.7799 -1.7799", "-1.7799 -1.7799 0.0000", "0.0000 1.7799 1.7799"], "supercell_matrix": [[-3, 0, 3], [-3, 0, -3], [-3, -6, -3]], "nearest_image_Å": 10.7}, "run_times": ["a rough start in PBEsol or PBEsol+U, an HSE06 relaxation, and the couplings in HSE06 and then in the three other methods, in VASP (216 atoms): 4,726 s on 16 vCPUs (AMD EPYC)."]}